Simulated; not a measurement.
{"formula": "Ni2TiAl", "space_group": "Fm-3m", "property": "shifts of the vibrations at Γ with pressure", "method": {"name": "harmonic modes at Γ, from force constants by perturbation theory in r²SCAN, in cells with 2% less and more volume, with the shape and atoms relaxed", "program": "The DFT code, with our own scripts for the modes and their slopes", "known_error": "In our only test on a metal, Sb, the slope was nearly twice the measured one, while in 14 insulators without moments, half of 62 measured slopes, all under 10 cm⁻¹ per GPa, were met within 0.4."}, "notes": ["A Grüneisen parameter is −d ln ν/d ln V, and a slope is that times the frequency over the bulk modulus, both at zero pressure and 0 K.", "In our tests, two codes' Grüneisen parameters differed by up to 0.15 for lines above 170 cm⁻¹, and mostly by up to 0.4 for those from 90 to 150, and none under 90 was compared. For a line near 90 cm⁻¹ that pressure softens fast, they were −5.9 and −4.4.", "In our tests on 20 non-magnetic metals in r²SCAN, 1.5 times the k-points along each axis changed the highest line's Grüneisen parameter by 3% or less in 18, and by 10 and 14% in the other two.", "The k-points can move a metal's low modes far: in our tests a denser mesh raised one by half in one metal, and made a large imaginary one real in another."], "caution": "Some of these results are doubtful; see the notes after them.", "structure": {"cell": {"a": 5.847}, "sites": [["Ni", "8c", 0.25, 0.25, 0.25], ["Ti", "4a", 0, 0, 0], ["Al", "4b", 0.5, 0.5, 0.5]], "relaxed_in": "r²SCAN", "starting_structure": "a calculated one from the Materials Project"}, "values": {"highest_mode_slope_cm-1_per_GPa": 3.1, "highest_mode_gruneisen_parameter": 1.69, "least_gruneisen_parameter_of_modes_from_50_cm-1": 1.69, "modes": [{"frequency_cm-1": 105, "symmetry": "T2g", "allowed_in": "Raman", "gruneisen_parameter": 4.3, "slope_cm-1_per_GPa": 2.5, "kinetic_energy_and_motion": "Ni 100%"}, {"frequency_cm-1": 256, "symmetry": "T1u", "allowed_in": "infrared", "gruneisen_parameter": 1.96, "slope_cm-1_per_GPa": 2.8, "kinetic_energy_and_motion": "Ti 56%, Ni 37%"}, {"frequency_cm-1": 331, "symmetry": "T1u", "allowed_in": "infrared", "gruneisen_parameter": 1.69, "slope_cm-1_per_GPa": 3.1, "kinetic_energy_and_motion": "Al 79%, Ti 19%"}], "bulk_modulus_GPa": 181}, "ground_state": {"method": "r²SCAN", "program": "dft", "energy_above_hull_meV_per_atom": 0, "magnetic_order": "none"}, "notes_on_the_results": {"notes": ["If it's really a metal, free electrons largely hide the infrared lines.", "A separate calculation of its harmonic spectrum, by frozen waves, found no imaginary mode at its own wavevectors."]}, "run_times": {"this_property": ["r²SCAN relaxation in a fixed cell, 3 runs (4 atoms, 16×16×16 k-mesh, 1 step): 8 s each on 4 vCPUs (Intel Xeon), summing to 24 s.", "r²SCAN DFPT Γ-point phonons with their ground state, 3 runs (4 atoms, 16×16×16 k-mesh): 59 s to 1.9 min each on 16 vCPUs (AMD EPYC), summing to 4.5 min.", "Together these used 74 vCPU-minutes."]}}